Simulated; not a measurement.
{"formula": "HgNbI6", "space_group": "C2/m", "property": "refractive index and optical absorption", "method": {"name": "r²SCAN+rVV10 by independent particles, moved to HSE06's gap, without excitons, local fields, phonons or spin–orbit coupling", "program": "dft", "known_error": "We have no test on magnets, and in our tests on 54 other crystals with direct gaps over 1.2 eV, it missed the refractive index measured below the gap by 3% on average."}, "notes": ["Spin–orbit coupling, which is left out, may change the gap and this spectrum.", "The onsets share the error of HSE06's gap. In our one test on a magnet of a 4d or 5d metal HSE06's gap was about 2 eV wider than the measured one, and in 44 magnetic insulators of 3d metals it missed by 0.7 eV on average.", "The remaining notes are on the crystal's structure and ground state.", "Without a U, the gap in r²SCAN+rVV10 of a compound with moments on an open d shell can be several times too narrow.", "r²SCAN+rVV10 can choose the wrong magnetic order, or give one to a crystal that really has none."], "structure": {"cell": {"a": 7.383, "b": 12.142, "c": 7.338, "beta": 111.47}, "sites": [["Hg", "2a", 0, 0, 0], ["Nb", "2d", 0, 0.5, 0.5], ["I", "4i", 0.2731, 0, 0.7221], ["I", "8j", 0.2378, 0.3355, 0.7425]], "relaxed_in": "r²SCAN+rVV10", "starting_structure": "a calculated one from the Alexandria database"}, "values": {"refractive_index_at_long_wavelengths": 2.86, "electronic_permittivity": 8.23, "refractive_index_at_589_nm": 2.63, "refractive_index_at_589_nm_by_polarisation": {"at 51° from c": 1.39, "at 19° from b": 3.08, "at 34° from a": 3.44}, "birefringence_at_long_wavelengths": 0.601, "birefringence_at_589_nm": 2.042, "abbe_number": null, "onset_of_direct_absorption_at_1_per_μm_eV": 1.53, "onset_above_band_gap_eV": 0.12, "onset_of_direct_absorption_at_10_per_μm_eV": 1.68, "direct_absorption_at_589_nm_per_μm": 33, "efficiency_of_an_ideal_solar_cell_0.5_μm_thick_by_direct_absorption_percent": 28.7}, "ground_state": {"method": "r²SCAN+rVV10", "program": "dft", "energy_above_hull_meV_per_atom": 43, "magnetic_order": "antiferromagnetic"}, "notes_on_the_results": {"notes": ["Every transition is moved up by 0.55 eV, which makes the least direct gap 1.45 eV, as in HSE06. The band gap in HSE06 is 1.41 eV, and without phonons nothing is absorbed between the two.", "The transition across r²SCAN+rVV10's least direct gap is forbidden or nearly so: its Kane energy 2|p|²/m is under 0.01 eV. The first transition at that point whose mean Kane energy is 1 eV or more lies 2.32 eV higher.", "Some polarisation reaches 1 per μm at 1.52 eV, and at 1.67 eV all of them do, a spread of 0.15 eV. The first polarisation lies at 48° from c and the last at 10° from b, 88° apart.", "Up to 8 eV, the mean ε₂, smoothed by 0.1 eV, has peaks of 13 at 1.8 eV, 4.9 at 4.3 eV and 4.4 at 5.8 eV.", "Light of 589 nm lies above the direct gap, so the index there is the real part of a complex one, which we haven't tested and which can change fast with the wavelength. The mean index doesn't rise from 656 nm to 486, where it is 3.13 and 2.50, so it has no Abbe number.", "The mean indices, the absorption, its onsets and the efficiency are from n and k averaged over the three principal polarisations, whose permittivities are the eigenvalues of the complex tensor. The electronic permittivity is the mean of those eigenvalues in the static limit, and so needn't be the mean index squared. At 589 nm the three polarisations have indices of 1.40, 3.08 and 3.42, and coefficients 4πk/λ of 47, 22 and 29 per μm. The principal polarisations aren't all linear here, so their indices differ from those of linear ones, which give the birefringence. The onsets that are given for single polarisations are for linear ones, which needn't be these. Where the polarisations differ much, a real film or powder can be far from their mean, depending on its grains' size and orientation. Strong transitions at lower photon energies push at least one polarisation's ε₁ near or below zero there. Local fields and those transitions' lifetimes would move and weaken that resonance, so the values at this wavelength are only rough.", "Sunlight (AM1.5G) offers 32.4 mA/cm² above the band gap of 1.41 eV, of which a film 500 nm thick on a mirror, with no reflection at its front, absorbs 28.1. With only the radiative loss of a perfect absorber with that gap, a film's efficiency would be 28.7%.", "In a magnet one shift for all transitions is crude, and those within an ion's own shell, which colour many such crystals, are missing. Local fields would lower the index and the absorption most for light polarised perpendicular to its layers. In our tests on four layered semiconductors, that index less the one within the layers was 0.2 to 0.6 too high, so a large birefringence may be half the real one, and a small one many times too small or of the wrong sign. If p, d or f levels of Hg and I form a band edge, spin–orbit coupling mixes them, which can brighten a weak or forbidden transition, though not one that parity forbids, and can shrink the spread between polarisations."]}, "run_times": {"this_property": ["HSE06 single point with band energies (16 atoms, 18 k-points, bands at 10 k-points, spin-polarised): 2.4 min on 32 vCPUs (Intel Xeon).", "r²SCAN+rVV10 single point with independent-particle optics (16 atoms, 80 k-points, 248 bands, k·p interpolation between the k-points, spin-polarised): 2.4 min on 16 vCPUs (AMD EPYC).", "r²SCAN+rVV10 single point with independent-particle optics (16 atoms, 80 k-points, 1 k-point for the optics, 38 empty bands, spin-polarised): 71 s on 16 vCPUs (Intel Xeon).", "Together these used 2.2 vCPU-hours."]}}